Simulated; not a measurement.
{"series": "adsorption of a growth species, as the reaction changes (crystal: InSb; face: (110); cover: none)", "what_changes": "the reaction", "about": "These values are gathered from the members' own records, and the series may have further members that aren't given here. A pair of members is compared in the methods that have both. The methods disagree on it if two put it in opposite orders, each by more than any stated margin, and it's otherwise too close to tell if one is within that margin. Signs are counted likewise. A percentage is null where the mean size is within the margin. Agreement between methods doesn't show that they're right.", "quantities": [{"quantity": "the adsorption energy, in eV", "methods_and_checks": ["Plane-wave PAW DFT on slabs in the DFT code, with no zero-point terms. A learned potential proposed the structures, r²SCAN+rVV10 converged them, and any other method is a single point on those. This sort of step hasn't been checked against measurements. Where 17 of our saddles' energies from the gas were set against experiments, mostly for small molecules on silicon and metals, r²SCAN+rVV10 was off by 0.38 eV on average (70% of their mean size), and too low in 16. On the same structures the error was 0.30 eV (55%) in rev-vdW-DF2, 0.28 eV (51%) in RPBE. RPBE has no dispersion term, so can put a state that dispersion binds, as it does a large adsorbed molecule, far too high. The methods' agreement is therefore also counted without it."], "members": [{"member": "As₂(g) → As₂*", "note": "Its own record lists a doubt.", "r²SCAN+rVV10": -1.39, "HSE06-D3(BJ)": -1.75, "rev-vdW-DF2": -1.26, "RPBE": -0.49}, {"member": "As₄(g) → As₄*", "r²SCAN+rVV10": -0.8, "HSE06-D3(BJ)": -1.26, "rev-vdW-DF2": -0.74, "RPBE": 0.11, "ωB97M-V": -0.77}, {"member": "GaCH₃(g) → GaCH₃*", "r²SCAN+rVV10": -1.57, "HSE06-D3(BJ)": -1.58, "rev-vdW-DF2": -1.34, "RPBE": -0.92}, {"member": "GaCl(g) → GaCl*", "r²SCAN+rVV10": -1.27, "HSE06-D3(BJ)": -1.35, "rev-vdW-DF2": -1.03, "RPBE": -0.42, "ωB97M-V": -1.01}, {"member": "InCH₃(g) → InCH₃*", "r²SCAN+rVV10": -1.68, "HSE06-D3(BJ)": -1.73, "rev-vdW-DF2": -1.41, "RPBE": -0.93, "ωB97M-V": -1.4}, {"member": "P₂(g) → P₂*", "r²SCAN+rVV10": -1.06, "HSE06-D3(BJ)": -1.34, "rev-vdW-DF2": -0.97, "RPBE": -0.29, "ωB97M-V": -0.56}], "agreement": {"margin": 0.03, "all methods but RPBE": {"on_each_member's_sign": {"agree": 6, "disagree": 0}, "on_each_pair's_order": {"agree": 11, "disagree": 2, "too_close_to_tell": 2}}, "all methods": {"on_each_member's_sign": {"agree": 5, "disagree": 1}, "on_each_pair's_order": {"agree": 10, "disagree": 2, "too_close_to_tell": 3}}, "HSE06-D3(BJ) against r²SCAN+rVV10": {"on_each_member's_sign": {"agree": 6, "disagree": 0}, "on_each_pair's_order": {"agree": 12, "disagree": 1, "too_close_to_tell": 2}, "mean_difference": -0.207, "mean_absolute_difference_as_percent_of_the_mean_size": 16.0, "mean_absolute_difference_in_changes_between_members_as_percent_of_their_mean_size": 55.9}, "rev-vdW-DF2 against r²SCAN+rVV10": {"on_each_member's_sign": {"agree": 6, "disagree": 0}, "on_each_pair's_order": {"agree": 15, "disagree": 0}, "mean_difference": 0.17, "mean_absolute_difference_as_percent_of_the_mean_size": 13.1, "mean_absolute_difference_in_changes_between_members_as_percent_of_their_mean_size": 26.4}, "ωB97M-V against r²SCAN+rVV10": {"on_each_member's_sign": {"agree": 4, "disagree": 0}, "on_each_pair's_order": {"agree": 5, "disagree": 1}, "mean_difference": 0.268, "mean_absolute_difference_as_percent_of_the_mean_size": 22.2, "mean_absolute_difference_in_changes_between_members_as_percent_of_their_mean_size": 50.2}, "RPBE against r²SCAN+rVV10": {"on_each_member's_sign": {"agree": 5, "disagree": 1}, "on_each_pair's_order": {"agree": 14, "disagree": 0, "too_close_to_tell": 1}, "mean_difference": 0.805, "mean_absolute_difference_as_percent_of_the_mean_size": 62.2, "mean_absolute_difference_in_changes_between_members_as_percent_of_their_mean_size": 30.2}}}]}